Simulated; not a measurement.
{"material": "amorphous SiO₂/largely crystalline HfO₂ with an oxide layer of 75% V and 25% Nb", "family": "dipole layers between amorphous silica and largely crystalline hafnia", "design": {"dopant": "V", "codopant": "Nb", "share": 25}, "added_cations_1e14_per_cm2": {"Nb": 1.81, "V": 5.44}, "method": "Learned potentials made this structure. NEP89 quenched the two films, and PET-MAD relaxed them, and then, with every mass set to 25 u, melted the middle of the stack at 5000 K, held it at 3200 K for 4.5 ps, cooled it to 1400 K in 9 ps and then to 100 K, and relaxed it. r²SCAN at 500 eV (PAW, Γ point, dipole correction) then relaxed it for up to 12 steps, towards 0.12 eV/Å. Atoms tagged 0 stayed where the potentials put them, and those tagged 2 moved as one body. The undoped stacks' and crystalline oxides' values were calculated beforehand in the DFT code, with the same PAW files. A threshold shift is the vacuum step of a blank, which is the same stack with a layer of HfO₂, less this stack's.", "check_against_measurements": "This method missed its check: for six elements, differences between mean shifts were 0.32 V off, where 0.25 was allowed and predicting no change gives 0.44. That supports a large change's direction, and not its size. The other quantities are unchecked. No measured shift was compared for Nb. No measured shift was compared for V.", "limits": "There is no silicon channel, gate metal or fixed charge, and the layer was put at the interface by hand. The potentials have no explicit long-range electrostatics. PET-MAD's energies favour large dipoles more than r²SCAN's do, so it probably exaggerates differences between layers. The slab's free faces can set its gap. The melt's height is fixed by an assumed volume for each oxide, which the added thickness mostly repeats.", "note": "This is one small glass. Its step scatters from glass to glass by 0.6 to 1.2 V, depending on the layer, so only the mean of many is a prediction. A state's shares are as the DFT code divides it among the atoms, and another division would give other shares.", "zero_of_the_shifts": "The blank only adds HfO₂ to HfO₂, which should shift nothing, yet its vacuum step lies 0.26 ± 0.05 V from that of the stack with no layer, for an unknown cause. So the zero of these shifts is unsure by about that much, and those from the blank were mostly more negative than the measured ones.", "threshold_shift_of_all_cells_V": {"mean": -0.271, "standard_error": 0.072, "cells": 125, "mean_from_the_stack_with_no_layer": -0.012}, "r2SCAN": {"vacuum_step_hafnia_less_silica_eV": -1.466, "slab_gap_eV": 2.286, "highest_filled_state_shares": {"O": 0.94, "Si": 0.0, "Hf": 0.05, "Nb": 0.0, "V": 0.0}, "lowest_empty_state_shares": {"O": 0.23, "Si": 0.0, "Hf": 0.03, "Nb": 0.0, "V": 0.73}, "threshold_shift_V": -0.118, "largest_force_left_eV_per_angstrom": 0.069, "dopants": {"Nb": {"effective_coordination_number": 4.79, "oxygen_bond_angstrom": 1.937, "share_of_its_oxygens_on_Si": 0.2, "share_of_its_oxygens_on_Hf": 0.6}, "V": {"effective_coordination_number": 3.71, "oxygen_bond_angstrom": 1.72, "share_of_its_oxygens_on_Si": 0.21, "share_of_its_oxygens_on_Hf": 0.62}}, "Si_O_Si_bridges": 43, "oxygens_on_one_Si": 10, "O_O_bonds": 0}, "structure_from_the_learned_potentials": {"cell_angstrom": [10.5, 10.5, 30.0], "elements": "O O Si O O O O Si O O O Si O O O Si O Si Si O O O O O O O Si O Si Si O O O Si O O Si O Si O Si O O O O Si O O Si O Si O O O O Si O O Si O O Si Si O O Si Si O Si Si O O O Hf O Hf O Hf Hf Hf Hf Hf O O O O O Hf O O O O O O O Hf O Hf O Hf O Hf O O Hf O Hf O Hf O O O Hf O O O O Hf O O O O O Hf O Hf Hf O O O Hf O Hf O O O O Hf O Hf O O O O O Nb O O O O V O V O O O O O O O O V V O V Nb O O O O O V", "tags": "0111011001111001111101001101100101010000011001100000110001111011000011011112221212222212111212112221222111221211112221221212112112111111222221211111111111111111111111111111", "positions_angstrom": [[8.967, 6.445, 8.276], [8.169, 4.101, 16.569], [0.259, 2.836, 11.478], [5.195, 6.602, 9.867], [9.405, 0.626, 8.162], [9.374, 6.826, 12.642], [9.3, 5.27, 10.458], [9.169, 3.607, 6.407], [5.308, 5.463, 5.448], [2.55, 3.841, 12.692], [10.416, 9.42, 12.461], [9.638, 8.281, 13.318], [3.402, 6.406, 13.554], [7.286, 8.563, 8.04], [1.901, 3.538, 7.689], [0.238, 7.638, 16.186], [8.462, 0.016, 10.523], [1.967, 4.293, 9.115], [9.71, 10.278, 9.512], [3.128, 9.434, 9.864], [4.008, 9.13, 7.529], [3.525, 4.771, 9.286], [6.119, 5.39, 7.881], [0.86, 5.498, 8.949], [4.9, 0.2, 11.536], [7.91, 1.172, 12.847], [3.455, 10.267, 8.524], [9.287, 2.405, 10.882], [3.822, 9.504, 11.342], [6.698, 5.622, 6.329], [3.082, 10.198, 5.367], [0.63, 0.075, 10.235], [2.336, 0.606, 7.7], [1.005, 10.45, 11.829], [7.866, 4.524, 5.982], [0.839, 1.524, 12.291], [9.377, 0.523, 6.535], [7.292, 7.122, 5.973], [1.704, 3.716, 6.086], [3.676, 7.601, 5.233], [1.979, 0.696, 6.105], [2.475, 9.844, 12.219], [4.824, 8.271, 11.615], [3.804, 6.419, 7.413], [4.608, 0.813, 9.047], [4.034, 3.26, 12.384], [6.643, 1.906, 10.571], [8.884, 2.026, 6.083], [8.414, 7.812, 8.95], [9.402, 3.874, 7.992], [4.685, 5.792, 8.604], [0.396, 0.261, 5.958], [1.28, 3.324, 10.273], [2.581, 1.919, 19.011], [2.661, 4.949, 5.523], [9.754, 5.168, 8.897], [0.123, 4.007, 5.725], [10.35, 4.112, 12.433], [8.05, 1.414, 11.226], [6.524, 6.594, 12.362], [7.51, 7.715, 10.325], [7.172, 8.71, 6.406], [10.104, 5.628, 11.82], [4.076, 2.54, 10.942], [8.358, 9.813, 6.037], [4.127, 9.036, 5.912], [3.829, 6.07, 5.83], [2.122, 2.226, 5.53], [6.072, 7.329, 11.018], [5.104, 1.391, 10.474], [5.762, 9.239, 5.74], [9.731, 8.7, 9.168], [4.324, 8.421, 17.497], [5.845, 0.508, 17.248], [0.376, 1.644, 20.611], [3.895, 9.418, 23.232], [0.394, 5.536, 24.712], [2.142, 1.581, 24.336], [0.368, 8.363, 19.438], [7.391, 4.174, 23.242], [5.516, 5.559, 20.575], [2.144, 6.833, 24.34], [9.133, 5.584, 22.76], [7.395, 7.981, 24.767], [9.131, 0.333, 22.749], [0.393, 7.979, 24.763], [5.158, 1.838, 18.934], [0.393, 4.17, 23.237], [7.382, 9.644, 21.047], [8.906, 7.377, 19.581], [6.543, 0.205, 15.147], [5.646, 8.303, 22.951], [2.153, 9.461, 19.307], [2.142, 5.583, 22.757], [7.857, 0.898, 17.549], [5.302, 5.906, 13.722], [7.391, 2.728, 24.765], [7.393, 9.419, 23.232], [9.14, 3.057, 22.948], [9.178, 0.699, 20.722], [9.142, 8.303, 22.948], [0.392, 9.418, 23.234], [7.388, 0.286, 24.706], [0.402, 4.431, 21.127], [9.311, 5.643, 20.673], [0.492, 6.943, 20.872], [9.139, 1.583, 24.334], [5.641, 3.057, 22.951], [2.05, 0.586, 20.621], [5.644, 5.585, 22.759], [4.3, 2.232, 13.639], [0.637, 4.379, 16.903], [6.206, 4.514, 17.066], [6.771, 6.43, 17.352], [3.894, 0.284, 24.705], [2.145, 3.054, 22.946], [0.393, 2.727, 24.758], [7.409, 8.639, 19.257], [5.64, 0.334, 22.747], [3.894, 7.978, 24.763], [5.943, 7.395, 19.783], [2.143, 8.304, 22.948], [3.989, 9.747, 21.105], [5.645, 6.832, 24.345], [2.698, 4.404, 18.934], [5.745, 0.755, 20.7], [5.641, 1.579, 24.335], [5.642, 9.961, 19.111], [3.876, 4.316, 21.087], [0.385, 0.286, 24.705], [3.977, 8.479, 19.529], [9.592, 6.543, 16.62], [2.06, 5.576, 20.552], [7.476, 1.722, 20.669], [5.917, 2.499, 16.606], [0.349, 9.644, 21.095], [7.39, 5.537, 24.722], [9.142, 6.834, 24.344], [3.89, 2.726, 24.765], [3.893, 4.17, 23.239], [2.14, 0.331, 22.752], [7.395, 4.924, 21.056], [3.893, 5.536, 24.714], [5.407, 4.345, 18.962], [1.703, 6.945, 16.294], [4.303, 2.553, 15.502], [5.58, 7.535, 15.095], [6.851, 8.967, 17.2], [1.049, 5.423, 14.363], [8.15, 8.928, 13.65], [2.018, 5.482, 13.113], [9.343, 4.793, 18.859], [3.84, 2.858, 19.569], [4.078, 0.868, 16.261], [3.703, 6.842, 20.636], [3.885, 1.818, 21.049], [4.236, 5.864, 17.036], [5.108, 4.417, 12.426], [9.226, 9.908, 19.076], [3.052, 3.673, 16.206], [5.495, 4.481, 15.166], [5.685, 7.644, 16.746], [9.566, 4.884, 17.19], [9.194, 0.23, 15.355], [7.915, 0.062, 14.244], [2.456, 5.445, 17.248], [10.451, 1.289, 17.532], [0.01, 8.861, 17.259], [1.751, 6.697, 18.764], [10.463, 8.141, 14.69], [1.149, 6.188, 11.712], [9.396, 0.17, 17.247]]}, "structure_after_r2SCAN": {"cell_angstrom": [10.5, 10.5, 30.0], "elements": "O O Si O O O O Si O O O Si O O O Si O Si Si O O O O O O O Si O Si Si O O O Si O O Si O Si O Si O O O O Si O O Si O Si O O O O Si O O Si O O Si Si O O Si Si O Si Si O O O Hf O Hf O Hf Hf Hf Hf Hf O O O O O Hf O O O O O O O Hf O Hf O Hf O Hf O O Hf O Hf O Hf O O O Hf O O O O Hf O O O O O Hf O Hf Hf O O O Hf O Hf O O O O Hf O Hf O O O O O Nb O O O O V O V O O O O O O O O V V O V Nb O O O O O V", "tags": "0111011001111001111101001101100101010000011001100000110001111011000011011112221212222212111212112221222111221211112221221212112112111111222221211111111111111111111111111111", "positions_angstrom": [[8.967, 6.445, 8.276], [8.495, 4.209, 16.658], [0.301, 2.806, 11.46], [5.204, 6.608, 9.866], [9.405, 0.626, 8.162], [9.501, 6.784, 12.697], [9.355, 5.264, 10.478], [9.169, 3.607, 6.407], [5.308, 5.463, 5.448], [2.656, 3.837, 12.736], [10.499, 9.365, 12.442], [9.786, 8.238, 13.362], [3.52, 6.397, 13.646], [7.286, 8.563, 8.04], [1.901, 3.538, 7.689], [0.543, 7.698, 16.204], [8.523, -0.026, 10.53], [1.973, 4.298, 9.111], [9.748, 10.257, 9.49], [3.164, 9.415, 9.862], [4.008, 9.13, 7.529], [3.532, 4.772, 9.284], [6.119, 5.39, 7.881], [0.86, 5.498, 8.949], [4.936, 0.179, 11.522], [8.049, 1.143, 12.844], [3.455, 10.267, 8.524], [9.338, 2.38, 10.847], [3.861, 9.486, 11.336], [6.698, 5.622, 6.329], [3.082, 10.198, 5.367], [0.674, 0.04, 10.21], [2.336, 0.606, 7.7], [1.054, 10.422, 11.804], [7.866, 4.524, 5.982], [0.88, 1.492, 12.267], [9.377, 0.523, 6.535], [7.292, 7.122, 5.973], [1.704, 3.716, 6.086], [3.676, 7.601, 5.233], [1.979, 0.696, 6.105], [2.524, 9.838, 12.212], [4.857, 8.252, 11.632], [3.804, 6.419, 7.413], [4.608, 0.813, 9.047], [4.154, 3.267, 12.447], [6.705, 1.851, 10.568], [8.884, 2.026, 6.083], [8.414, 7.812, 8.95], [9.402, 3.874, 7.992], [4.685, 5.792, 8.604], [0.396, 0.261, 5.958], [1.328, 3.312, 10.275], [3.039, 2.072, 19.093], [2.661, 4.949, 5.523], [9.754, 5.168, 8.897], [0.123, 4.007, 5.725], [10.403, 4.066, 12.436], [8.118, 1.378, 11.217], [6.601, 6.604, 12.356], [7.529, 7.722, 10.325], [7.172, 8.71, 6.406], [10.195, 5.585, 11.834], [4.184, 2.552, 11.0], [8.358, 9.813, 6.037], [4.127, 9.036, 5.912], [3.829, 6.07, 5.83], [2.122, 2.226, 5.53], [6.099, 7.318, 11.015], [5.151, 1.376, 10.473], [5.762, 9.239, 5.74], [9.748, 8.686, 9.128], [4.787, 8.55, 17.556], [6.228, 0.62, 17.299], [0.83, 1.807, 20.66], [4.358, 9.61, 23.29], [0.857, 5.729, 24.77], [2.605, 1.773, 24.393], [0.824, 8.527, 19.466], [7.854, 4.366, 23.3], [5.983, 5.719, 20.624], [2.607, 7.026, 24.398], [9.596, 5.776, 22.818], [7.858, 8.174, 24.825], [9.594, 0.525, 22.807], [0.856, 8.171, 24.821], [5.612, 1.997, 19.01], [0.856, 4.363, 23.295], [7.848, 9.811, 21.095], [9.357, 7.537, 19.64], [6.818, 0.26, 15.211], [6.109, 8.495, 23.009], [2.613, 9.628, 19.358], [2.605, 5.775, 22.815], [8.273, 1.008, 17.555], [5.438, 5.948, 13.775], [7.854, 2.921, 24.823], [7.856, 9.612, 23.29], [9.603, 3.249, 23.006], [9.635, 0.853, 20.761], [9.605, 8.496, 23.006], [0.855, 9.611, 23.292], [7.85, 0.479, 24.764], [0.863, 4.625, 21.188], [9.764, 5.818, 20.729], [0.953, 7.129, 20.909], [9.602, 1.775, 24.392], [6.104, 3.249, 23.009], [2.498, 0.751, 20.678], [6.107, 5.778, 22.816], [4.456, 2.262, 13.714], [0.987, 4.502, 16.97], [6.527, 4.596, 17.076], [7.124, 6.511, 17.372], [4.358, 0.476, 24.763], [2.608, 3.246, 23.004], [0.856, 2.919, 24.816], [7.864, 8.801, 19.296], [6.103, 0.526, 22.805], [4.356, 8.17, 24.82], [6.425, 7.538, 19.831], [2.606, 8.496, 23.006], [4.453, 9.921, 21.157], [6.108, 7.025, 24.403], [3.097, 4.558, 19.011], [6.208, 0.918, 20.756], [6.104, 1.772, 24.393], [6.096, 10.105, 19.17], [4.332, 4.49, 21.148], [0.848, 0.478, 24.763], [4.438, 8.64, 19.587], [9.905, 6.639, 16.74], [2.518, 5.761, 20.614], [7.936, 1.879, 20.712], [6.266, 2.582, 16.624], [0.801, 9.814, 21.139], [7.853, 5.729, 24.78], [9.605, 7.026, 24.402], [4.353, 2.918, 24.822], [4.356, 4.362, 23.297], [2.603, 0.523, 22.81], [7.849, 5.09, 21.127], [4.356, 5.728, 24.772], [5.802, 4.5, 19.014], [2.001, 6.989, 16.29], [4.603, 2.615, 15.57], [5.932, 7.579, 15.115], [7.307, 9.062, 17.239], [1.13, 5.424, 14.346], [8.321, 8.903, 13.748], [2.142, 5.484, 13.132], [9.729, 4.906, 18.949], [4.298, 3.022, 19.651], [4.435, 0.949, 16.397], [4.174, 7.01, 20.69], [4.35, 2.007, 21.142], [4.592, 5.987, 17.052], [5.203, 4.449, 12.498], [9.682, 10.067, 19.094], [3.418, 3.757, 16.344], [5.766, 4.517, 15.188], [6.116, 7.76, 16.761], [9.91, 4.974, 17.274], [9.476, 0.275, 15.316], [8.155, 0.069, 14.264], [2.826, 5.561, 17.315], [10.876, 1.365, 17.42], [0.387, 8.962, 17.245], [2.217, 6.886, 18.802], [10.678, 8.125, 14.698], [1.25, 6.127, 11.711], [9.788, 0.259, 17.216]]}, "run_times": ["melt and quench of 2 cells with the learned potential PET-MAD, 64 runs (172 atoms): 3,737 to 7,446 s each on 4 vCPUs (AMD EPYC, Intel Xeon).", "r²SCAN relaxation, 128 runs (172 atoms): 113 to 1,363 s each on 16 vCPUs (AMD EPYC, Intel Xeon).", "HSE06 single point, 4 runs (172 atoms): 660 to 1,230 s each on 16 vCPUs (AMD EPYC, Intel Xeon)."]}